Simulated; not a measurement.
{"formula": "SrAs2O6", "space_group": "P-31m", "property": "elastic stiffness", "method": {"name": "r²SCAN, from the stresses under strains of about 1% with the atoms relaxed, at 0 K", "program": "dft", "known_error": "In our tests of r²SCAN on semiconductors and insulators without moments, the bulk modulus was typically 6% from the measured one (167 crystals), and the shear modulus 4%, mostly too high (57)."}, "notes": ["The constants are the independent ones, in Voigt's notation, with x along a and y in the plane of a and b.", "The first three moduli are a polycrystal's, as Hill's means of Reuss's and Voigt's bounds, and they give the sound speeds and the Debye temperature. The hydrostatic bulk modulus is a single crystal's, in the limit of zero pressure. The minimum conductivity is Cahill's estimate of what vibrations alone would carry in the same solid fully disordered, at high temperature, and isn't the crystal's.", "An elastically stable crystal can still have unstable vibrations.", "The remaining notes are on the crystal's structure and ground state.", "The gap in r²SCAN is typically 20 to 30% too narrow, by our tests."], "structure": {"cell": {"a": 4.871, "c": 5.461}, "sites": [["Sr", "1a", 0, 0, 0], ["As", "2d", "1/3", "2/3", 0.5], ["O", "6k", 0.3829, 0, 0.31]], "relaxed_in": "r²SCAN", "starting_structure": "a calculated one from the Materials Project"}, "values": {"bulk_modulus_GPa": 126, "shear_modulus_GPa": 65.7, "young_modulus_GPa": 168, "poisson_ratio": 0.28, "elastically_stable": true, "elastic_constants_GPa": {"C11": 297, "C12": 113, "C13": 57.9, "C33": 157, "C44": 49.1, "C15": 24.0}, "density_g_per_cm3": 4.93, "hydrostatic_bulk_modulus_GPa": 117, "bulk_modulus_bounds_GPa": [117, 134], "shear_modulus_bounds_GPa": [58.5, 72.9], "universal_anisotropy_index": 1.4, "bulk_over_shear_modulus": 1.91, "young_moduli_along_x_y_z_GPa": [224, 224, 140], "linear_compressibilities_along_x_y_z_per_TPa": [1.72, 1.72, 5.12], "longitudinal_sound_speed_km_per_s": 6.57, "transverse_sound_speed_km_per_s": 3.65, "mean_sound_speed_km_per_s": 4.06, "debye_temperature_K": 522, "minimum_lattice_thermal_conductivity_W_per_m_K": 1.4}, "ground_state": {"method": "r²SCAN", "program": "dft", "energy_above_hull_meV_per_atom": 0, "magnetic_order": "none"}, "run_times": {"this_property": ["r²SCAN relaxation in a fixed cell for the elastic constants, 2 runs (9 atoms, 6×6×6 k-mesh): 7 s (5 steps) and 11 s (4 steps) on 16 vCPUs.", "r²SCAN relaxation in a fixed cell for the elastic constants, 3 runs (9 atoms, 6×6×6 k-mesh): from 6 s (1 step) to 43 s (5 steps) on 4 vCPUs, summing to 59 s.", "Together these used 8.7 vCPU-minutes."]}}